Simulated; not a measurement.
{"formula": "ZrGe", "space_group": "Pnma", "property": "Seebeck coefficient against doping and temperature", "of": {"carriers": "electrons"}, "method": {"name": "Boltzmann equation at a constant relaxation time, on HSE06's bands with spin–orbit coupling, as our own script fitted them to its levels and r²SCAN's", "program": "The DFT code and BoltzTraP2 26.3.1", "known_error": "In our tests on five undoped semimetals at 300 K, it had the wrong sign in two, and missed the measured coefficients by 8 to 79 μV/K, while it gave another, Fe₂VAl, a false gap of about 1 eV. Our only test on a doped crystal whose bands overlap by over 0.1 eV in r²SCAN was Cu₃SbSe₄, which is really a semiconductor, and there it missed measured coefficients by up to 370 μV/K."}, "notes": ["BoltzTraP2 interpolated the bands from 782 k-points that symmetry leaves distinct, and misses further points near the edges by about 15 meV.", "Each mass is that of one parabolic band with as many electrons and the same conductivity or Seebeck coefficient. Those are of the electrons alone, and count the undoped crystal's own among them.", "The values without an axis are for grains of all orientations side by side.", "While one sign of carrier conducts, the coefficient depends on how the relaxation time changes with energy, and not on its length. The second set of values has scattering in proportion to the density of states, which in doped crystals missed measurements by more, nearly always falling short, and sometimes had the wrong sign. Among undoped semimetals it had the measured sign in CoSi, NbP, NbAs and TaAs, but on r²SCAN's bands not in Fe₂VAl.", "Doping only moves the Fermi level in the static crystal's bands, which is crude at 10²¹ per cm³. Phonon drag and polarons are left out, and whether the crystal can be so doped or so heated isn't calculated."], "caution": "Some of these results are doubtful; see the notes after them.", "structure": {"cell": {"a": 7.102, "b": 3.916, "c": 5.408}, "sites": [["Zr", "4c", 0.1773, 0.25, 0.1314], ["Ge", "4c", 0.0476, 0.25, 0.6532]], "relaxed_in": "r²SCAN", "starting_structure": "a calculated one from the Materials Project"}, "values": {"seebeck_coefficient_microvolt_per_K": null}, "ground_state": {"method": "r²SCAN", "program": "dft", "energy_above_hull_meV_per_atom": 0, "magnetic_order": "none"}, "notes_on_the_results": {"notes": ["The interpolation misses further points near the edges by about 15 meV, which is more than our check allows. So the figures are only a guide, and aren't counted as this crystal's values.", "The bands are r²SCAN's, corrected by a fit to HSE06's own levels at 54 k-points. Near the edges the fit misses a point that is left out of it by about 15 meV, on average.", "The bands have an overlap of 0.63 eV, against an overlap of 0.58 eV in r²SCAN with spin–orbit coupling. A narrow gap or an overlap can change much with the method, and these results with it. HSE06 was made self-consistent on a thin k-mesh, which can widen a narrow gap by about 0.05 eV.", "Within 0.3 eV of their bottom, the conduction bands have minima at a point near k = (0, 0.48, 0.4) (4 valleys), at a point near k = (0.22, 0.03, 0.19) (8 valleys, 0.25 eV higher) and at a point near k = (0.2, 0.1, 0) (4 valleys, 0.29 eV higher). Here k is in the reciprocal axes of the conventional cell. Valleys with a barrier of under 15 meV between them count as one.", "If the real crystal has a gap, even HSE06 may leave it too narrow or closed, since the structure was relaxed without one, which can move the bonds that set it.", "The undoped crystal's own electrons and holes change the coefficient by 10 μV/K or more up to 10²⁰ per cm³ at 300 K, up to 10²¹ at 600 K and up to 10²¹ at 900 K, and the second set's often at heavier doping and lower temperature too. Those values hang on the overlap, and on giving electrons and holes the same relaxation time.", "The undoped values hang on the overlap, and the coefficient above all on the assumption that electrons and holes have the same relaxation time.", "The highest power factor is sought among the dopings of 10¹⁷ to 10²¹ per cm³ that give the coefficient the carriers' own sign, and leave the Fermi level within 0.5 eV of the overlap. At 300, 600 and 900 K it is still rising at one of those limits. At 300, 600 and 900 K its coefficient is under 100 μV/K in size, so the carriers' own conduction of heat would leave a poor thermoelectric."]}, "run_times": {"this_property": ["r²SCAN+SOC single point with band energies, 12 runs (8 atoms, 360 k-points): from 21 s (bands at 12 k-points) to 1.7 min (bands at 90 k-points) on 16 vCPUs, summing to 10 min.", "Gaussian-process model of a hybrid's correction to the bands, 4 runs: 2 s each on 4 vCPUs (Intel Xeon), summing to 8 s.", "HSE06+SOC single point with band energies, 3 runs (8 atoms, 45 k-points, light settings): from 4.0 min (bands at 12 k-points) to 10 min (bands at 18 k-points) on 16 vCPUs, summing to 22 min.", "BoltzTraP2, band interpolation and Boltzmann transport (8 atoms, 11 bands, 782 irreducible k-points): 26 s on 4 vCPUs (Intel Xeon).", "BoltzTraP2, band interpolation and search for valleys (8 atoms, 11 bands, 782 irreducible k-points): 24 s on 4 vCPUs (Intel Xeon).", "Together these used 8.5 vCPU-hours."]}}